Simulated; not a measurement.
{"formula": "KBiCl6", "space_group": "P1", "property": "relaxed structure and formation energy", "method": {"name": "r²SCAN+rVV10", "program": "dft"}, "notes": ["DFT took every step of the relaxation. No distortion of lower symmetry was looked for, except any that an order of spins or orbitals brings, so the crystal may be unstable against one.", "The values with spin–orbit coupling rest on a further run, with no atom moved. All the others leave it out. In our tests on four compounds of Pb, formation energies lay 0.12 eV per atom below measured enthalpies on average without the coupling, and 0.03 below with it.", "The hull is built from a list of measured and predicted phases of these elements, in the same method. Most of those were relaxed by a learned potential and then loosely by DFT, which in a few left the potential's cell as it was.", "Without spin–orbit coupling, which lowers free atoms of Tl, Pb, Bi and Po, the cohesive energy is too high.", "A label such as Cl1 counts that element's sites, in the structure's order.", "The formation energy is relative to bcc K, rhombohedral Bi and Cl₂ molecules.", "Our list of phases has no other structure of this formula, so none was compared.", "DFT overbinds the Cl₃⁻ ion. In our test of the free ion, Cl⁻ and Cl₂ bind by 1.07 eV in CCSD(T), but by 1.50 in r²SCAN and 1.29 in HSE06. So a crystal that holds it can seem more stable than it is, by about that difference for each ion. In our tests on three salts of Br₃⁻ and I₃⁻, which are measured from the solid halogens, r²SCAN and HSE06 differed by under 0.1 eV, against 0.6 to 0.7 for those of F₃⁻.", "The gap of a halide in r²SCAN+rVV10 is typically 25 to 35% too narrow, by our tests.", "With spin–orbit coupling a gap in r²SCAN+rVV10 is usually too narrow, so it needn't be nearer the real one than the gap without."], "caution": "Some of these results are doubtful; see the notes after them.", "structure": {"cell": {"a": 4.895, "b": 6.427, "c": 7.728, "alpha": 74.14, "beta": 83.27, "gamma": 83.22}, "sites": [["K", "1a", 0, 0, 0], ["Bi", "1a", 0.5793, 0.3616, 0.4176], ["Cl", "1a", 0.0294, 0.5941, 0.3445], ["Cl", "1a", 0.3724, 0.3471, 0.7614], ["Cl", "1a", 0.4706, 0.0967, 0.2384], ["Cl", "1a", 0.576, 0.6608, 0.009], ["Cl", "1a", 0.8919, 0.0496, 0.5879], ["Cl", "1a", 0.945, 0.5263, 0.8828]], "relaxed_in": "r²SCAN+rVV10", "before_relaxation": {"source": "a calculated one from the Open Quantum Materials Database", "space_group": "P1", "cell": {"a": 4.957, "b": 6.637, "c": 7.969, "alpha": 72.53, "beta": 82.03, "gamma": 81.47}, "sites": [["K", "1a", 0, 0, 0], ["Bi", "1a", 0.6041, 0.3615, 0.4269], ["Cl", "1a", 0.0478, 0.5891, 0.3448], ["Cl", "1a", 0.3878, 0.3419, 0.7684], ["Cl", "1a", 0.5092, 0.1039, 0.2583], ["Cl", "1a", 0.5952, 0.6552, 0.0145], ["Cl", "1a", 0.9203, 0.0532, 0.5982], ["Cl", "1a", 0.9648, 0.5216, 0.8864]]}}, "values": {"formation_energy_eV_per_atom": -1.188, "energy_above_hull_meV_per_atom": 89, "cohesive_energy_eV_per_atom": 2.61, "band_gap_eV": 2.34, "gap_is_direct": false, "least_direct_gap_eV": 2.36, "density_g_per_cm3": 3.31, "volume_Å3_per_atom": 28.91, "magnetic_order": "none", "formation_energy_with_spin_orbit_eV_per_atom": -1.137, "band_gap_with_spin_orbit_eV": 2.17, "least_direct_gap_with_spin_orbit_eV": 2.27, "dimensions_of_bonding": 3, "is_polar": true, "nearest_neighbours_Å": {"Cl–Cl": 2.15, "Bi–Cl": 2.53, "K–Cl": 3.1}, "neighbours": {"K": "9 Cl at 3.10 to 3.45 Å [1 more Cl at 3.91 Å]", "Bi": "6 Cl at 2.53 to 3.22 Å [distorted BiCl₆ trigonal prism]", "Cl1": "2 Bi at 2.73 and 2.96 Å and 1 K at 3.18 Å", "Cl2": "1 Cl at 2.48 Å, 1 Bi at 2.71 Å (Cl–Cl–Bi 131°) and 1 K at 3.10 Å", "Cl3": "1 Bi at 2.60 Å and 2 K at 3.10 and 3.32 Å", "Cl4": "1 Cl at 2.15 Å, 2 K at 3.16 and 3.35 Å and 1 Bi at 3.22 Å", "Cl5": "1 Bi at 2.53 Å and 1 K at 3.21 Å", "Cl6": "2 Cl at 2.15 and 2.48 Å (175° apart) and 2 K at 3.24 and 3.45 Å"}, "lowest_mixture_of_other_formulas": [{"formula": "K2BiCl5", "space_group": "Pnma", "share_of_atoms": 0.5, "formation_energy_eV_per_atom": -1.835, "structure_is_from": "Alexandria"}, {"formula": "Cl2", "space_group": "Cmce", "share_of_atoms": 0.25, "formation_energy_eV_per_atom": -0.207, "structure_is_from": "the Materials Project"}, {"formula": "BiCl3", "space_group": "Cmc2_1", "share_of_atoms": 0.25, "formation_energy_eV_per_atom": -1.23, "structure_is_from": "our own calculations"}], "energy_above_that_mixture_meV_per_atom": 89, "lower_form_from_a_second_start": {"space_group": "P2/m", "cell": {"a": 6.247, "b": 4.107, "c": 9.589, "beta": 107.53}, "sites": [["K", "1a", 0, 0, 0], ["Bi", "1f", 0, 0.5, 0.5], ["Cl", "2m", 0.2949, 0, 0.6109], ["Cl", "2n", 0.121, 0.5, 0.2537], ["Cl", "2n", 0.4176, 0.5, 0.0788]]}}, "notes_on_the_results": {"notes": ["Through its 6 Cl, Bi shares corners with 2 Bi (Bi–Cl–Bi 119°). That count leaves out K.", "Started from a learned potential's guess instead, DFT relaxes the crystal into another form, with space group P2/m and 29.32 Å³ per atom, which is 40 meV per atom lower, and which the energy above the hull doesn't count.", "Neighbours in that form: K has 8 Cl (4 at 3.10 and 4 at 3.23 Å) [distorted KCl₈ cube]. Bi has 6 Cl (2 at 2.69 and 4 at 2.75 Å) [BiCl₆ octahedron, angles 83 to 97°]. Cl1 has 2 Bi at 2.75 Å (97° apart). Cl2 has 1 Bi at 2.69 Å and 2 K at 3.10 Å. Cl3 has 1 Cl at 2.07 Å and 2 K at 3.23 Å.", "The other values and the later notes are of the crystal, and not of that form.", "No moments survive from a start with parallel spins.", "The band gap is indirect, from a point near k = (0.52, 0.03, 0.3) to a point near k = (0.06, −0.35, 0.15). The least direct gap lies at the zone-boundary point k = (0.5, 0, 0.5). Here k is in the reciprocal axes of the conventional cell."], "on_the_method": {"known_error": "On compounds with a large volume per atom in our tests, it missed measured formation enthalpies by 0.06 eV per atom and volumes by 1.7% on average. Its competing phases and elements may have used any of our builds. Put on one zero, their energies agreed within 0.13 meV per atom in nine of ten, but about one magnetic run in fifty ended in another state."}}, "run_times": {"relaxation_and_ground_state": ["The learned potential PET-MAD, first guess at the structure, which DFT may not use (8 atoms): 18 s on 4 vCPUs (AMD EPYC).", "r²SCAN+rVV10 single point, 3 runs (8 atoms): from 8 s (24 k-points) to 25 s (45 k-points, spin-polarised) on 4 vCPUs (Intel Xeon), summing to 55 s.", "r²SCAN+rVV10 single point (8 atoms, 168 k-points): 10 s on 16 vCPUs (Intel Xeon).", "r²SCAN+rVV10 relaxation, 4 runs (8 atoms): from 7 s (36 k-points, 8 steps) to 23 s (45 k-points, 8 steps) on 16 vCPUs, summing to 49 s.", "r²SCAN+rVV10 relaxation (8 atoms, 24 k-points, 10 steps): 25 s on 4 vCPUs (Intel Xeon).", "r²SCAN+rVV10 single point with band energies, 2 runs (8 atoms, 45 k-points): 7 s (bands at 76 k-points) and 12 s (bands at 186 k-points) on 16 vCPUs (Intel Xeon).", "r²SCAN+rVV10 single point with band energies (8 atoms, 45 k-points, bands at 30 k-points): 18 s on 4 vCPUs (Intel Xeon).", "r²SCAN+rVV10+SOC single point with band energies, 2 runs (8 atoms, 24 k-points): 8 s (bands at 14 k-points) and 11 s (with a search for the band edges over many further k-points) on 16 vCPUs (Intel Xeon).", "Together these used 34 vCPU-minutes."]}}